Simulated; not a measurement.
{"formula": "NiIr2", "space_group": "Immm", "property": "optical response and colour of a metal", "method": {"name": "r²SCAN", "program": "dft", "known_error": "In our tests on 21 metals, its reflectance near 633 nm missed the measured one by 4 percentage points in the median, but by 19 to 28 in copper, TiN and AuAl₂, and in an earlier test by 38 in VN."}, "notes": ["The spectrum is that of independent particles, without local fields or spin–orbit coupling. The free electrons' damping isn't calculated, but taken as 0.1 eV. The transitions between bands are smeared by 0.1 eV, and their lifetimes, which would smooth peaks and dips, are left out.", "A reflectance is a flat surface's at normal incidence, and the colour is that of its mirror reflection in daylight. They and ε are means over polarisations. The film is free-standing and has that mean ε, and the sunlight is AM1.5G. The sphere is far smaller than the wavelength, and a value for a range is a mean over photon energy.", "The lowest plasmon is taken as the first energy at which ε₁ rises through zero with an ε₂ under 2, or under 5 if that zero is sharp."], "values": {"unscreened_plasma_energy_of_free_electrons_eV": 6.33, "least_unscreened_plasma_energy_over_polarisations_eV": 5.68, "polarisation_of_plasmon_and_onset": "along a", "lowest_plasmon_eV": null, "interband_onset_eV": null, "reflectance_percent": {"450 nm": 73, "550 nm": 75, "633 nm": 75, "650 nm": 76}, "permittivity_at_633_nm": {"ε1": -24, "ε2": 40}, "interband_ε2": {"0.5 eV": 165, "0.75 eV": 120, "1 eV": 94, "1.25 eV": 67, "1.5 eV": 54, "2 eV": 39, "3 eV": 16, "5 eV": 6.7}, "plasmonic_quality_−ε1/ε2_at_633_nm": 0.61, "colour_CIELAB": {"L*": 89, "a*": 0, "b*": 2, "C*": 2}, "sunlight_absorbed_by_an_opaque_piece_percent": 23, "daylight_through_a_10_nm_film_percent": 10, "width_of_hyperbolic_range_eV": 0.0, "absorption_of_a_small_sphere_in_water_um2_per_um3": {"400 to 700 nm": 7.7, "700 to 1350 nm": 2.0}, "mean_interband_ε2_from_800_to_2500_nm": 94}, "structure": {"cell": {"a": 2.703, "b": 3.687, "c": 7.849}, "sites": [["Ni", "2a", 0, 0, 0], ["Ir", "4i", 0, 0, 0.3348]], "relaxed_in": "r²SCAN", "starting_structure": "a calculated one, made by putting other elements into a structure from the Materials Project or the Crystallography Open Database and relaxing it with the learned potential PET-OMat"}, "ground_state": {"method": "r²SCAN", "program": "dft", "energy_above_hull_meV_per_atom": 7, "magnetic_order": "none"}, "notes_on_the_results": {"notes": ["The free electrons' plasma energy is 6.33 eV (6.9 along a, 6.4 along b and 5.7 along c). The plasmon is given for light polarised along a, where the crystal conducts best. That polarisation's ε₁ first rises through zero at 8.51 eV, but with an ε₂ of 3.5 that is too damped to count as a plasmon. With such a loss a zero counts only if its width is under a fifth of its energy, and this one's width is 3.27 eV. That polarisation has no plasmon up to 24 eV.", "For light polarised along a, the ε₂ of the transitions between bands is already over 1 at 0.3 eV, the lowest energy that is looked at, so no onset is given.", "The absorption of a small sphere of it in water has no strong, clear peak between 0.5 and 5 eV, but rises to 63 μm² per μm³ by 5 eV. The sphere's plasmon needs ε₁ near −3.5 and a small ε₂."]}, "run_times": {"this_property": ["r²SCAN single point with independent-particle optics (3 atoms, 1,536 k-points, 29 empty bands): 4.8 min on 4 vCPUs (AMD EPYC)."]}}